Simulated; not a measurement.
{"formula": "RhPt6Cu", "space_group": "P4/mmm", "property": "optical response and colour of a metal", "method": {"name": "r²SCAN", "program": "dft", "known_error": "In our tests on 21 metals, its reflectance near 633 nm missed the measured one by 4 percentage points in the median, but by 19 to 28 in copper, TiN and AuAl₂, and in an earlier test by 38 in VN."}, "notes": ["The spectrum is that of independent particles, without local fields or spin–orbit coupling. The free electrons' damping isn't calculated, but taken as 0.1 eV. The transitions between bands are smeared by 0.1 eV, and their lifetimes, which would smooth peaks and dips, are left out.", "A reflectance is a flat surface's at normal incidence, and the colour is that of its mirror reflection in daylight. They and ε are means over polarisations. The film is free-standing and has that mean ε, and the sunlight is AM1.5G. The sphere is far smaller than the wavelength, and a value for a range is a mean over photon energy.", "These are the figures of the magnetic order that is given, and can change much with that order. The plasma energy and colour can be far off if the moments are false.", "The lowest plasmon is taken as the first energy at which ε₁ rises through zero with an ε₂ under 2, or under 5 if that zero is sharp.", "The remaining notes are on the crystal's structure and ground state.", "The magnetic orders were compared without spin–orbit coupling, which is strong on Rh, and can change which is lowest.", "r²SCAN can give a metal moments that are too large, or that the real one lacks, and can choose the wrong order."], "structure": {"cell": {"a": 3.895, "c": 7.756}, "sites": [["Rh", "1a", 0, 0, 0], ["Pt", "1c", 0.5, 0.5, 0], ["Pt", "1d", 0.5, 0.5, 0.5], ["Pt", "4i", 0, 0.5, 0.2537], ["Cu", "1b", 0, 0, 0.5]], "relaxed_in": "r²SCAN", "starting_structure": "a calculated one from the Alexandria database"}, "values": {"unscreened_plasma_energy_of_free_electrons_eV": 5.99, "least_unscreened_plasma_energy_over_polarisations_eV": 5.14, "polarisation_of_plasmon_and_onset": "across c", "lowest_plasmon_eV": null, "interband_onset_eV": null, "reflectance_percent": {"450 nm": 70, "550 nm": 74, "633 nm": 76, "650 nm": 76}, "permittivity_at_633_nm": {"ε1": -22, "ε2": 26}, "interband_ε2": {"0.5 eV": 119, "0.75 eV": 100, "1 eV": 94, "1.25 eV": 55, "1.5 eV": 36, "2 eV": 25, "3 eV": 12, "5 eV": 4.7}, "plasmonic_quality_−ε1/ε2_at_633_nm": 0.85, "colour_CIELAB": {"L*": 89, "a*": 0, "b*": 3, "C*": 3}, "sunlight_absorbed_by_an_opaque_piece_percent": 23, "daylight_through_a_10_nm_film_percent": 16, "width_of_hyperbolic_range_eV": 0.0, "absorption_of_a_small_sphere_in_water_um2_per_um3": {"400 to 700 nm": 11, "700 to 1350 nm": 2.0}, "mean_interband_ε2_from_800_to_2500_nm": 80}, "ground_state": {"method": "r²SCAN", "program": "dft", "energy_above_hull_meV_per_atom": 4, "magnetic_order": "ferromagnetic"}, "notes_on_the_results": {"notes": ["The free electrons' plasma energy is 5.99 eV (6.4 across c and 5.1 along c). The plasmon is given for light polarised across c, where the crystal conducts best. That polarisation's ε₁ first rises through zero at 6.46 eV, but with an ε₂ of 3.5 that is too damped to count as a plasmon. With such a loss a zero counts only if its width is under a fifth of its energy, and this one's width is 4.63 eV. That polarisation has no plasmon up to 24 eV.", "For light polarised across c, the ε₂ of the transitions between bands is already over 1 at 0.3 eV, the lowest energy that is looked at, so no onset is given.", "The absorption of a small sphere of it in water has no strong, clear peak between 0.5 and 5 eV, but rises to 113 μm² per μm³ by 5 eV. The sphere's plasmon needs ε₁ near −3.5 and a small ε₂."]}, "run_times": {"this_property": ["r²SCAN single point with independent-particle optics (8 atoms, 784 k-points, 196-point k-mesh for the optics, 148 bands, k·p interpolation between the k-points, spin-polarised): 2.3 min on 4 vCPUs (AMD EPYC)."]}}